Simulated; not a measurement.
{"formula": "Cu4O3", "space_group": "I4_1/amd", "property": "relaxed structure and ground state", "method": {"name": "rVV10", "program": "VASP 6.6.1", "in_general": "The crystal is relaxed with density functional theory in VASP, a plane-wave PAW code, using rVV10, a nonlocal van der Waals functional, with spin. DFT starts from a learned potential's guess (PET-MAD or PET-OMat) where that lies near the starting structure, and from the starting structure too where the guess goes far. A few collinear magnetic orders are tried wherever a moment survives, and the relaxation keeps the starting symmetry unless such an order lowers it. All this is at 0 K, for perfectly ordered crystals, without zero-point energy, spin–orbit coupling or a Hubbard U. VASP gives the energies, forces and stresses, and our own optimiser moves the atoms and the cell, with the stress corrected for the finite cutoff.", "caveats": ["The ground state's runs didn't search the filling of the open d or f shell, so a state of lower energy, perhaps with a gap, may have been missed."]}, "structure": {"origin_choice": 2, "cell": {"a": 5.933, "c": 9.942}, "sites": [["Cu", "8c", 0, 0, 0], ["Cu", "8d", 0, 0, 0.5], ["O", "4a", 0, 0.75, 0.125], ["O", "8e", 0, 0.25, 0.1381]], "relaxed_in": "rVV10", "starting_structure": "a measured one from the Crystallography Open Database", "before_relaxation": {"space_group": "I4_1/amd", "origin_choice": 2, "cell": {"a": 5.837, "c": 9.932}, "sites": [["Cu", "8c", 0, 0, 0], ["Cu", "8d", 0, 0, 0.5], ["O", "4a", 0, 0.75, 0.125], ["O", "8e", 0, 0.25, 0.1327]]}}, "values": {"volume_Å3_per_atom": 12.5, "density_g_per_cm3": 5.74, "formation_energy_eV_per_atom": -0.642, "band_gap_eV": 0.07, "least_direct_gap_eV": 0.3, "magnetic_order": "antiferromagnetic", "net_spin_moment_μB_per_formula_unit": 0.0, "largest_atomic_spin_moment_μB": 0.43}, "measured": ["Measured at an unlisted temperature: a = 5.837 Å and c = 9.932 Å (O’Keeffe and Bovin, American Mineralogist 63, 180, 1978; COD 9000603). The relaxed volume is 3.4% larger. In the measured cell, the relaxed fractional coordinates put every atom within 0.06 Å of its measured place."], "notes_on_the_results": {"notes": ["Relaxed Cu₄O₃: space group I4_1/amd, 14 atoms in the primitive cell, 12.50 Å³ per atom, 5.74 g/cm³", "Neighbours: Cu1 has 4 O (2 at 1.94 and 2 at 2.02 Å) [CuO₄ square, angles 83 to 97°]. Cu2 has 2 O at 1.85 Å (180° apart). O1 has 4 Cu at 1.94 Å. O2 has 4 Cu (2 at 1.85 and 2 at 2.02 Å). The shortest Cu–Cu distance is 2.97 Å.", "Formation energy: −0.642 eV per atom, from fcc Cu (space group Fm-3m) and O₂ molecules.", "Magnetism: antiferromagnetic, with no net moment. Spins are opposed in half of the Cu1–Cu1 pairs at 2.97 Å and in 3/4 at 3.25 Å. The moments within atomic spheres, whose radii are about 0.4 of each atom's shortest bond and so grow with it, are Cu1 ±0.43; O2 ±0.12 and 0.00 μB.", "This is the lowest state found from nine collinear starts. On the structure relaxed from parallel spins, rougher runs with fewer k-points give the states these energies in meV per magnetic atom, by the share of Cu1–Cu1 pairs that are opposed: this order (half at 2.97 Å, 3/4 at 3.25 Å and half at 5.78 Å), −18.7; all at 2.97 Å, half at 3.25 Å and all at 5.78 Å, −12.7; all at 2.97 Å, half at 3.25 Å and none at 5.78 Å, −11.7; half at 2.97 Å, 1/4 at 3.25 Å and half at 5.78 Å, −11.6; parallel (0.3 μB on Cu), 0. With each relaxed and with the full k-points, this state lies 18.7 meV per magnetic atom below parallel spins. The list leaves out further states, from −5.0 up. The atoms that count as magnetic here are half of the Cu.", "This order strains the crystal by up to 0.3% and shifts atoms by up to 0.02 Å, which is averaged out in the structure above.", "Band gap (rVV10): 0.07 eV, indirect. The least direct gap is 0.30 eV. That is in the zone of the magnetic cell, which is twice as large as the crystal's primitive cell and folds its bands."]}, "run_times": {"this_calculation": ["VASP, rVV10 single point, 8 runs (14 atoms): from 53 s (3×3×3 k-mesh, spin-polarised, light settings) to 3.4 min (256 k-points, spin-polarised) on 16 vCPUs, summing to 17 min.", "VASP, rVV10 single point, 7 runs (28 atoms, spin-polarised): from 4.5 min (64 k-points, light settings) to 13 min (128 k-points) on 32 vCPUs, summing to 44 min.", "The learned potential PET-OMat, finite-difference Hessian to precondition DFT's relaxation, 3 runs: from 10 s to 11 s (both of those: 28 atoms) on 4 vCPUs (AMD EPYC), summing to 32 s.", "VASP, rVV10 relaxation (14 atoms, 5×5×5 k-mesh, spin-polarised, 3 steps): 4.8 min on 16 vCPUs (Intel Xeon).", "VASP, rVV10 relaxation, 2 runs (28 atoms, 60 k-points, spin-polarised): 14 min (4 steps) and 18 min (3 steps) on 32 vCPUs (Intel Xeon).", "VASP, rVV10 single point with band energies (28 atoms, 128 k-points, bands at 98 k-points, spin-polarised): 18 min on 32 vCPUs (AMD EPYC).", "Together these used 56 vCPU-hours."]}}